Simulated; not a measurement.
{"formula": "CdCN3H6I3", "space_group": "Cc", "property": "point defect", "of": {"defect": "I vacancy", "site": ["I", "4a", 0.2828, 0.0477, 0.5056]}, "method": {"name": "r²SCAN+rVV10 supercell at one k-point, searched from several starting structures in PBEsol, corrected for its size, and set against HSE06's band edges", "program": "VASP 6.6.1, with our DFT code for the band edges and the permittivity, and pydefect 0.10.1 for the correction", "known_error": "Seven anion vacancies' levels were 0.6 eV from measured ones on average; formation energies were 0.5 eV off for Schottky and Frenkel pairs, nearly all in halides, and a like calculation of neutral oxygen vacancies was 0.8 eV off."}, "notes": ["Only the nearest neighbours are listed, so longer bonds may be left out.", "The remaining notes are on the crystal's structure and ground state.", "The gap in r²SCAN+rVV10 is typically 20 to 30% too narrow, by our tests.", "With spin–orbit coupling a gap in r²SCAN+rVV10 is usually too narrow, so it needn't be nearer the real one than the gap without."], "caution": "Some of these results are doubtful; see the notes after them.", "structure": {"cell": {"a": 8.247, "b": 16.188, "c": 8.092, "beta": 106.2}, "sites": [["Cd", "4a", 0, 0.0463, 0], ["C", "4a", 0.0376, 0.3182, 0.5825], ["N", "4a", 0.0177, 0.355, 0.431], ["N", "4a", 0.0175, 0.3611, 0.7153], ["N", "4a", 0.082, 0.2391, 0.6022], ["H", "4a", 0.0162, 0.331, 0.8244], ["H", "4a", 0.0224, 0.3215, 0.327], ["H", "4a", 0.0939, 0.2109, 0.7161], ["H", "4a", 0.11, 0.2065, 0.5075], ["H", "4a", 0.4624, 0.0825, 0.1946], ["H", "4a", 0.4701, 0.0871, 0.9118], ["I", "4a", 0.0559, 0.2121, 0.0782], ["I", "4a", 0.2828, 0.0477, 0.5056], ["I", "4a", 0.295, 0.4504, 0.1498]], "relaxed_in": "r²SCAN+rVV10", "starting_structure": "a calculated one from the Materials Project"}, "values": {"stable_charges": null, "transition_levels": null, "formation_energy_with_fermi_level_at_valence_band_top_eV": null, "formation_energy_with_fermi_level_in_mid_gap_eV": null}, "ground_state": {"method": "r²SCAN+rVV10", "program": "our DFT code", "energy_above_hull_meV_per_atom": 14, "magnetic_order": "none"}, "notes_on_the_results": {"notes": ["Charges from +1 to −1 were calculated, in a supercell of 84 atoms whose images lie 11.4 Å apart. There, at one mean-value k-point, away from Γ, VASP relaxed eight defect structures with PBEsol, and then, with r²SCAN+rVV10, the best at each charge that the defect held. A relaxation stops, often at its first step in the second functional, once it is predicted to gain under 4 meV more in the first or 8 meV in the second, and that gain is counted. One that runs out of steps may have up to 50 meV left. The size correction (after Kumagai and Oba) uses a static permittivity of 5.2 to 7.6 by axis. Of three sites it is on the one that is lowest at a charge of +1, by 0.18 and 0.35 eV in PBEsol. Its other charges were started only there, and on another site its levels may differ.", "The band edges are HSE06's, by our DFT code, 3.8 eV apart. Aligned by the mean electrostatic potential, HSE06's valence-band top lies 0.35 eV below r²SCAN+rVV10's, and its conduction-band bottom 0.23 eV above r²SCAN+rVV10's, whose gap is 3.23 eV with the supercell's settings. These values leave out spin–orbit coupling, which narrows the ground state's gap by 0.24 eV. Unless it is said below, a deep level stays put while those edges move, so its depth changes by that edge's shift.", "The defect's levels aren't settled, since at a charge of −1 the whole cell rearranged. Started from the same rearrangement, the perfect supercell gains nothing that matters in PBEsol, so the rearrangement is the defect's own, and reaches too far for this cell.", "The study goes on without counting those runs of the defect, so none of the numbers below is settled. That leaves no calculated state at a charge of −1, though one there may be stable. It may lie far lower, so any formation energy below may be far too high, and any charge beyond those that were calculated is a guess. As the Fermi level rises through the gap, the defect's charge goes from +1 to 0. (+1/0) lies 3.03 eV above the valence-band top and 0.78 eV below the conduction-band bottom: its electron traps itself on a single Cd (one with 4 I neighbours). That comes from the closed shell's own orbital, counted from the band edge, which avoids the self-interaction that spreads such a carrier. This level moves with that edge, so HSE06's shift is no part of its depth. A missing state could only deepen the donor level.", "At a charge of +1, one Cd atom nearby moves 1.3 Å away from the site, and then has 1 N at 2.58 Å, 3 I at 2.72 to 2.81 Å and 2 H at 2.98 Å. At a charge of 0 the defect has the trapped electron. 45% of its orbital is on one Cd, with 43% in all on three I nearby. The Cd's 4 bonds to I, of 2.76 to 2.84 Å, lengthen by between 0.20 and 0.30 Å. The Cd moves 0.53 Å relative to those neighbours.", "Formation energy, not settled: 1.14 eV with the Fermi level in mid-gap (−0.76 eV at the valence-band top and 2.27 eV at the conduction-band bottom), with a chemical potential, counted from the element at 0 K, of −0.53 eV for I, in equilibrium with solid CdI₂ from the Materials Project, solid NH₄I from the Materials Project and solid Cd(NH₃)₂I₂ (structure by analogy). By these energies the crystal can't form from H₂, I₂ and N₂ at 1000 K and 1 bar (−0.71 eV for H, −1.06 eV for I and −1.03 eV for N), so, of the growths that its competing phases allow, the one that needs the least of those gases is taken, whether or not it is the best. Where the energy is below zero, the defect would form until it had moved the Fermi level. These energies put the crystal 10 meV per atom above its competing phases of other formulas, which is within the functional's error, so it is taken as level with them, which narrows the chemical potentials' range or fixes them.", "At a charge of 0 the defect can capture a hole from the valence-band top, which frees 3.03 eV. Its luminescence isn't settled, since its levels aren't, so these numbers are only for information. The atoms then move, by 11.2 amu^½ Å in mass-weighted distance, and give 1.07 eV to phonons, so the emission peaks at 1.96 eV. Of that relaxation, 0.17 eV is the correction for the cell's size, mostly for the ions' polarisation beyond it. The motion and its forces are only those within the cell. By the forces that set off that motion, the phonons' mean energy is 31 meV, and so the Huang–Rhys factor is 35. That makes the band 0.43 eV wide at half its height in the cold, and 0.58 eV at 300 K. The two states' parabolas cross 0.90 eV up, which is the classical barrier to capture without light. Any error in HSE06's gap passes into these energies.", "At a charge of −1 at least one starting structure didn't settle, or rearranged the whole cell, and is left out.", "These further numbers aren't settled. A state at a charge of −1 isn't counted, since the whole cell rearranged. If it is counted, then by r²SCAN+rVV10's own states, at +1, 0 and −1, without the trapped one, (+1/−1) lies 1.19 eV below the conduction-band bottom."]}, "run_times": {"this_property": ["Our DFT code, r²SCAN single point (28 atoms, 3×3×3 k-mesh): 30 s on 4 vCPUs (AMD EPYC).", "Our DFT code, r²SCAN single point (28 atoms, 80 k-points): 19 s on 16 vCPUs (AMD EPYC).", "Our DFT code, r²SCAN single point with band energies, 2 runs (28 atoms, 3×3×3 k-mesh): 18 s (bands at 30 k-points) and 29 s (bands at 75 k-points) on 16 vCPUs (AMD EPYC).", "Our DFT code, HSE06 single point (28 atoms, 12 k-points): 98 s on 16 vCPUs (Intel Xeon).", "Our DFT code, r²SCAN single point with band energies (28 atoms, 36 k-points, bands at 4 k-points): 20 s on 16 vCPUs (Intel Xeon).", "Our DFT code, r²SCAN DFPT Γ-point phonons, permittivity and Born charges with their ground state (28 atoms, 3×3×3 k-mesh, further k-points of its own for the field's response): 3.7 min on 16 vCPUs (Intel Xeon).", "pydefect, finite-size charge corrections, 14 runs: 2 to 5 s each on 4 vCPUs, summing to 34 s.", "Its runs, timed or not, include those on the perfect crystal, and any on an element, but not those behind its hull of competing phases."]}}